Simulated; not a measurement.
{"formula": "NaV2O6H", "space_group": "C2/c", "property": "relaxed structure and formation energy", "method": {"name": "r²SCAN", "program": "dft", "known_error": "On oxides and halides in our tests, it missed measured formation enthalpies by 0.07 eV per atom and volumes by 1% on average. Its competing phases and elements may have used any of our builds. Put on one zero, their energies agreed within 0.13 meV per atom in nine of ten, but about one magnetic run in fifty ended in another state."}, "notes": ["A learned potential took the relaxation's first steps, and DFT finished it. No distortion of lower symmetry was looked for, except any that an order of spins or orbitals brings, so the crystal may be unstable against one.", "The hull is built from a list of measured and predicted phases of these elements, in the same method. Most of those were relaxed by a learned potential and then loosely by DFT, which in a few left the potential's cell as it was.", "In our tests the cohesive energies of 22 transition metals missed by 0.4 eV per atom on average, and a compound carries its elements' errors in proportion.", "A label such as O1 counts that element's sites, in the structure's order.", "The formation energy is relative to bcc Na, bcc V, O₂ molecules and H₂ molecules.", "Our list of phases has no other structure of this formula, so none was compared.", "In a chromate or an alkali metal's vanadate, the gap in r²SCAN can be too wide, as four were by 15 to 23% in our tests."], "values": {"formation_energy_eV_per_atom": -2.228, "energy_above_hull_meV_per_atom": 56, "cohesive_energy_eV_per_atom": 5.21, "band_gap_eV": 3.41, "gap_is_direct": false, "least_direct_gap_eV": 3.45, "density_g_per_cm3": 2.63, "volume_Å3_per_atom": 14.02, "magnetic_order": "none", "dimensions_of_bonding": 3, "is_polar": false, "nearest_neighbours_Å": {"O–H": 1.2, "V–O": 1.61, "Na–O": 2.26}, "neighbours": {"Na": "6 O (2 at 2.26, 2 at 2.43 and 2 at 2.51 Å) [NaO₆ octahedron, uneven bonds, angles 56 to 117°]", "V": "4 O (1 at 1.61, 1 at 1.71 and 2 at 1.77 Å) [VO₄ tetrahedron]", "O1": "1 H at 1.20 Å, 1 V at 1.71 Å and 2 Na at 2.43 and 2.51 Å", "O2": "1 V at 1.61 Å and 1 Na at 2.26 Å", "O3": "2 V at 1.77 Å (144° apart)", "H": "2 O at 1.20 Å (164° apart)"}, "shortest_distances_of_other_pairs_Å": {"V–V": 3.37, "Na–V": 3.49, "Na–Na": 3.85}, "lowest_mixture_of_other_formulas": [{"formula": "NaV3O8", "space_group": "P2_1/m", "share_of_atoms": 0.6, "formation_energy_eV_per_atom": -2.503, "structure_is_from": "the Materials Project"}, {"formula": "NaVO3", "space_group": "C2/c", "share_of_atoms": 0.25, "formation_energy_eV_per_atom": -2.502, "structure_is_from": "the Materials Project"}, {"formula": "H2O", "space_group": "Cmc2_1", "share_of_atoms": 0.15, "formation_energy_eV_per_atom": -1.045, "structure_is_from": "the Materials Project"}], "energy_above_that_mixture_meV_per_atom": 56}, "structure": {"cell": {"a": 10.515, "b": 9.62, "c": 5.765, "beta": 105.9}, "sites": [["Na", "4e", 0, 0.1326, 0.25], ["V", "8f", 0.235, 0.4097, 0.23], ["O", "8f", 0.0962, 0.097, 0.6801], ["O", "8f", 0.1717, 0.256, 0.1937], ["O", "8f", 0.1805, 0.495, 0.4577], ["H", "4e", 0, 0.8857, 0.25]], "relaxed_in": "r²SCAN", "before_relaxation": {"source": "a calculated one from the Alexandria database", "space_group": "C2/c", "cell": {"a": 10.505, "b": 10.233, "c": 5.9, "beta": 105.72}, "sites": [["Na", "4e", 0, 0.1343, 0.25], ["V", "8f", 0.2317, 0.4132, 0.2328], ["O", "8f", 0.0962, 0.0929, 0.6785], ["O", "8f", 0.167, 0.2657, 0.2002], ["O", "8f", 0.1786, 0.498, 0.4597], ["H", "4e", 0, 0.8921, 0.25]]}}, "notes_on_the_results": {"notes": ["Through its 6 O, Na shares edges with 2 Na, and corners with 6 V. Through its 4 O, V shares corners with 3 Na and 2 V (V–O–V 144°).", "No moments survive from a start with parallel spins.", "The band gap is indirect, from a point near k = (1.14, 0, −0.39) to a point near k = (0.33, 0, −0.41). The least direct gap lies at a point near k = (0.58, 0.01, −0.47). Here k is in the reciprocal axes of the conventional cell."]}, "run_times": {"relaxation_and_ground_state": ["The learned potential PET-OMat, first guess at the structure, which DFT may not use (20 atoms): 8 s on 4 vCPUs (AMD EPYC).", "r²SCAN single point (20 atoms, 36 k-points, spin-polarised): 20 s on 4 vCPUs (Intel Xeon).", "r²SCAN single point (20 atoms, 144 k-points): 12 s on 16 vCPUs (Intel Xeon).", "r²SCAN relaxation (20 atoms, 36 k-points, 8 steps): 10 s on 16 vCPUs (Intel Xeon).", "r²SCAN single point with band energies, 3 runs (20 atoms, 36 k-points): from 7 s (bands at 28 k-points) to 21 s (bands at 92 k-points) on 16 vCPUs (Intel Xeon), summing to 38 s.", "Together these used 18 vCPU-minutes."]}}